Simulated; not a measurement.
{"formula": "Rb2NpI4Cl2", "space_group": "C2/m", "property": "Bader charges", "method": {"name": "r²SCAN+U (U = 1 eV on Np), with Bader's analysis of the density", "program": "our DFT code", "known_error": "In our tests on over 100 crystals, our DFT code's and VASP's mean charges of an element differed by 0.01 e in the median, and by about 0.3 e at most, in perchlorates, where our DFT code's match a calculation with all the electrons."}, "notes": ["A Bader charge is not an oxidation state: in a salt it's usually smaller, and in an alloy it also counts how the atoms share the space.", "Our own script averages the atoms' charges, and gives any maximum of the density on a bond between two like atoms of a non-metal or metalloid to those atoms.", "The values leave out spin–orbit coupling.", "The remaining notes are on the crystal's structure and ground state.", "The ground state's moments on neptunium are the spins alone, without the orbital moments that spin–orbit coupling brings. The real moments on neptunium, and their order, may be quite different, or they may vanish.", "r²SCAN+U can choose the wrong magnetic order, or give one to a crystal that really has none."], "structure": {"cell": {"a": 13.315, "b": 8.427, "c": 6.672, "beta": 99.29}, "sites": [["Rb", "4i", 0.3391, 0, 0.709], ["Np", "2a", 0, 0, 0], ["I", "8j", 0.1034, 0.2565, 0.7917], ["Cl", "4i", 0.1514, 0, 0.2946]], "relaxed_in": "r²SCAN+U (U = 1 eV on Np)", "starting_structure": "a calculated one from the Alexandria database"}, "values": {"mean_charges_e": {"Rb": 0.87, "Np": 2.1, "I": -0.62, "Cl": -0.68}, "mean_basin_volumes_Å3": {"Rb": 32.1, "Np": 20.2, "I": 53.1, "Cl": 35.7}}, "ground_state": {"method": "r²SCAN+U", "program": "our DFT code", "energy_above_hull_meV_per_atom": 42, "magnetic_order": "antiferromagnetic"}, "run_times": {"this_property": ["Our DFT code, r²SCAN+U single point with Bader charges (18 atoms, 72 k-points, spin-polarised): 3.0 min on 16 vCPUs (Intel Xeon)."]}}